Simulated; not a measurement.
{"formula": "PaNpO4", "space_group": "P4/mmm", "property": "relaxed structure and formation energy", "method": {"name": "r²SCAN", "program": "dft", "known_error": "On compounds of Pa to Cm in our tests, with or without rVV10, it missed over 50 measured formation enthalpies by 0.07 to 0.08 eV per atom and 147 volumes by 2.2% on average."}, "notes": ["A learned potential took the relaxation's first steps, and DFT finished it. No distortion of lower symmetry was looked for, except any that an order of spins or orbitals brings, so the crystal may be unstable against one.", "The hull is built from a list of measured and predicted phases of these elements, in the same method. Most of those were relaxed by a learned potential and then loosely by DFT, which in a few left the potential's cell as it was.", "In our tests the cohesive energies of Th to Cm missed by up to 1 eV per atom.", "The states at the Fermi level are averaged over about 0.1 eV.", "The formation energy is relative to tetragonal Pa, α-Np and O₂ molecules.", "Few compounds of Pa have been made, so a missing competing phase is likelier than usual.", "A partly filled 5f shell has several states in r²SCAN, and a calculation can end in one that is up to 0.1 eV per atom above the lowest, with another gap and another ranking of the magnetic orders.", "The moments on neptunium are the spins alone, without the orbital moment, which opposes the spin and is usually as large or larger. The real moments on neptunium, and their order, may be quite different, or they may vanish.", "Protactinium and neptunium have no stable isotopes, so this crystal is radioactive.", "r²SCAN can give a metal moments that are too large, or that the real one lacks, and can choose the wrong order."], "caution": "Some of these results are doubtful; see the notes after them.", "values": {"formation_energy_eV_per_atom": -3.855, "energy_above_hull_meV_per_atom": 0, "cohesive_energy_eV_per_atom": 7.54, "band_gap_eV": 0.0, "states_at_fermi_level_per_eV_per_atom": 0.14, "unenhanced_sommerfeld_coefficient_mJ_per_K2_per_mol_of_atoms": 0.34, "density_g_per_cm3": 10.85, "volume_Å3_per_atom": 13.57, "magnetic_order": "ferromagnetic", "kind_of_order_is_decided_in_this_method": false, "net_moment_μB_per_formula_unit": 4.0, "dimensions_of_bonding": 3, "is_polar": false, "nearest_neighbours_Å": {"Pa–O": 2.32, "Np–O": 2.41}, "neighbours": {"Pa": "8 O at 2.32 Å [PaO₈ cube]", "Np": "8 O at 2.41 Å [NpO₈ cube]", "O": "2 Pa at 2.32 Å and 2 Np at 2.41 Å"}, "shortest_distances_of_other_pairs_Å": {"Pa–Pa": 3.85, "Np–Np": 3.85, "Pa–Np": 3.87}, "lowest_mixture_of_other_formulas": [{"formula": "PaNp3O8", "space_group": "Cmmm", "share_of_atoms": 0.545, "formation_energy_eV_per_atom": -3.8, "structure_is_by_analogy": true}, {"formula": "Pa4NpO10", "space_group": "C2/m", "share_of_atoms": 0.455, "formation_energy_eV_per_atom": -3.862, "structure_is_by_analogy": true}], "energy_above_that_mixture_meV_per_atom": -27}, "structure": {"cell": {"a": 3.85, "c": 5.493}, "sites": [["Pa", "1a", 0, 0, 0], ["Np", "1d", 0.5, 0.5, 0.5], ["O", "4i", 0, 0.5, 0.2363]], "relaxed_in": "r²SCAN", "before_relaxation": {"source": "a calculated one from the Alexandria database", "space_group": "P4/mmm", "cell": {"a": 3.847, "c": 5.465}, "sites": [["Pa", "1a", 0, 0, 0], ["Np", "1d", 0.5, 0.5, 0.5], ["O", "4i", 0, 0.5, 0.2419]]}}, "notes_on_the_results": {"notes": ["Through its 8 O, Pa shares edges with 4 Pa and 8 Np. Through its 8 O, Np shares edges with 8 Pa and 4 Np.", "Another structure of this formula, one built by analogy with a form of PaPuO₄, in space group I4_1/amd, is level with the crystal, and has nearly the same volume.", "The relaxed crystal is itself among the listed phases, one built by analogy with a form of PaPuO₄.", "The magnetic order is undecided, since the lowest states are too close to rank with confidence.", "A distortion to a lower symmetry shifts atoms by up to 0.02 Å, which is averaged out in the structure that is given.", "It has no gap, as the valence and conduction bands overlap, by at least 0.30 eV. r²SCAN puts the filled 5f levels of protactinium and neptunium too high and the empty ones too low, which can close a gap, and then makes its magnetic order unreliable. Such salts are usually insulators, so the real crystal may well have a gap.", "A further run with spin–orbit coupling isn't counted, since we couldn't show that it has the same state of the electrons.", "The electrons can settle in several states here, whose bands differ. The runs for the bands were checked against the state that gives the energy, by their energy and their gap on its k-mesh.", "A further start on the same structure and k-points, with the DFT code's light search for a lower state, ended at the same energy. That search tries few states, and is no full test of this one's stability, so there may be a lower one, with other bands."]}, "run_times": {"relaxation_and_ground_state": ["The learned potential PET-OMat, first guess at the structure, which DFT may not use (6 atoms): 10 s on 4 vCPUs (Intel Xeon).", "r²SCAN single point, 16 runs (spin-polarised): from 18 s (6 atoms, 108 k-points) to 1.9 min (12 atoms, 196 k-points, light settings) on 4 vCPUs (Intel Xeon), summing to 15 min.", "r²SCAN single point, 16 runs (spin-polarised): from 41 s (6 atoms, 350 k-points, light settings) to 11 min (12 atoms, 180 k-points, light settings) on 16 vCPUs (Intel Xeon), summing to 36 min.", "r²SCAN relaxation, 6 runs (spin-polarised): from 26 s (6 atoms, 490 k-points, 6 steps) to 13 min (6 atoms, 480 k-points, 12 steps) on 16 vCPUs (Intel Xeon), summing to 28 min.", "r²SCAN relaxation, 2 runs (spin-polarised): 23 min (6 atoms, 1,092 k-points, 13 steps) and 23 min (12 atoms, 588 k-points, 2 steps) on 32 vCPUs (Intel Xeon).", "r²SCAN relaxation, with its SCF unconverged, 3 runs (spin-polarised): from 1.8 min (6 atoms, 480 k-points) to 4.7 min (12 atoms, 588 k-points) on 16 vCPUs (Intel Xeon), summing to 11 min.", "r²SCAN single point with band energies, 12 runs (6 atoms, 1,092 k-points, spin-polarised): from 2.6 min (bands at 771 k-points) to 11 min (bands at 710 k-points) on 16 vCPUs (Intel Xeon), summing to 71 min.", "r²SCAN single point with density of states (6 atoms, 216 k-points, 1,728-point k-mesh for the density of states, spin-polarised): 42 s on 16 vCPUs (Intel Xeon).", "r²SCAN+SOC single point with density of states (6 atoms, 216 k-points, 1,728-point k-mesh for the density of states): 19 min on 16 vCPUs (Intel Xeon).", "r²SCAN+SOC single point with band energies (6 atoms, 216 k-points, bands at 19 k-points): 19 min on 16 vCPUs (Intel Xeon).", "r²SCAN single point with a light search for a lower state (6 atoms, 1,092 k-points, spin-polarised): 8.6 min on 16 vCPUs (Intel Xeon).", "Together these used 77 vCPU-hours."]}}